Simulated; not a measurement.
{"formula": "WCo4Ni15", "space_group": "P4/mmm", "property": "magnetic ground state among collinear orders", "method": {"name": "r²SCAN", "program": "dft", "known_error": "On metals of V to Ni other than oxides and halides in our tests, it told rightly whether a magnet has a net moment or is an antiferromagnet in 82 of 96, made strong magnets' net moments 14% too large on average, and gave moments to 13 of 22 that have no magnetic order. Its competing phases and elements may have used any of our builds. Put on one zero, their energies agreed within 0.13 meV per atom in nine of ten, but about one magnetic run in fifty ended in another state."}, "notes": ["The moments are spins alone, and a site's is that within a sphere whose radius is about 0.4 of its atom's shortest bond.", "A label such as Co1 counts that element's sites, in the structure's order.", "The values with spin–orbit coupling rest on a further run, with no atom moved and the spins started along c. All the others leave it out.", "r²SCAN puts the magnetic metals Cr, Fe and Co too low in energy beside many of their compounds, so one that has been made can seem unstable, most of all where that element is among its competing phases.", "Plain r²SCAN's moments in the antiferromagnetic metals that we tested were about right where the measured ones are large, but 1 to 2 μB too high where those are about 2 μB or less. Plain r²SCAN also gives moments, small or large, to many metals that have no magnetic order."], "caution": "Some of these results are doubtful; see the notes after them.", "values": {"magnetic_order": "antiferromagnetic", "kind_of_order_is_decided_in_this_method": false, "net_moment_μB_per_formula_unit": 0.0, "site_moments_μB": {"Co1": [2.1, -2.1], "Co2": [2.13, -2.13], "Ni2": [0.8, -0.8], "Ni3": [0.74, -0.74], "Ni4": [0.77, -0.77], "Ni5": [0.33, -0.33], "Ni6": [0.8, -0.8]}, "with_spin_orbit": {"sizes_of_spin_moments_μB": {"Co": 2.11, "Ni": {"from": 0.0, "to": 0.8}}}, "without_it_on_the_same_k_points": {"sizes_of_spin_moments_μB": {"Co": 2.11, "Ni": {"from": 0.0, "to": 0.8}}}, "list_of_orders": [{"order": "the ground state's order (spins opposed in none of the Co1–Ni6 pairs at 2.45 Å, none of the Ni4–Ni6 pairs at 2.46 Å, none of the Ni2–Ni4 pairs at 2.47 Å, none of the Ni4–Ni4 pairs at 3.46 Å and all of the Ni3–Ni3 pairs at 7.12 Å)", "energy_meV_per_magnetic_atom": -1.3}, {"order": "parallel spins", "energy_meV_per_magnetic_atom": 0}, {"order": "parallel spins with another filling of the orbitals", "energy_meV_per_magnetic_atom": 8.2}, {"order": "spins opposed in all of the Co1–Ni6 pairs at 2.45 Å, none of the Ni4–Ni6 pairs at 2.46 Å, none of the Ni2–Ni4 pairs at 2.47 Å, none of the Ni4–Ni4 pairs at 3.46 Å and all of the Ni3–Ni3 pairs at 7.12 Å (0.4 to 0.9 μB on Ni)", "energy_meV_per_magnetic_atom": 38}]}, "structure": {"cell": {"a": 3.523, "c": 17.524}, "sites": [["W", "1a", 0, 0, 0], ["Co", "2g", 0, 0, 0.2058], ["Co", "2g", 0, 0, 0.4012], ["Ni", "1c", 0.5, 0.5, 0], ["Ni", "2e", 0, 0.5, 0.5], ["Ni", "2h", 0.5, 0.5, 0.2031], ["Ni", "2h", 0.5, 0.5, 0.4012], ["Ni", "4i", 0, 0.5, 0.1027], ["Ni", "4i", 0, 0.5, 0.303]], "relaxed_in": "r²SCAN", "starting_structure": "a calculated one from the Alexandria database"}, "ground_state": {"method": "r²SCAN", "program": "dft", "energy_above_hull_meV_per_atom": 45}, "notes_on_the_results": {"notes": ["By their coarse meshes of k-points, the list's energies can be several meV off.", "The magnetic order is undecided, since the lowest states are too close to rank with confidence. One of them has a net moment of 16.2 μB per formula unit, and the values are for another. Spins are parallel out to 7.05 Å, and opposed in all of the Ni3–Ni3 pairs at 7.12 Å and in all of the Co1–Co1 pairs at 7.21 Å. That leaves out the Ni atoms with smaller moments.", "This is the lowest state found from 48 collinear starts. The list's distances and energies, per magnetic atom, are from rougher runs with fewer k-points, on the structure relaxed from parallel spins. With the two compared states relaxed and with the full k-points, this state lies 1.8 meV per magnetic atom below parallel spins. The list leaves out further states, from +20 up. The atoms that count as magnetic here are all of the Co and 2/3 of the Ni."]}}